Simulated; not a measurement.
{"step": "O–H → H on another O, sought towards the channel's middle, in a cell of charge +1", "site": "one of the stack's own O atoms", "place": "3.7 Å into the amorphous In₂O₃ from interface 1, amorphous In₂O₃ under amorphous HfO₂", "stack": "amorphous HfO₂ on amorphous In₂O₃", "series": ["a proton's hop in amorphous In₂O₃, towards the channel's middle, in a stack of amorphous HfO₂ on amorphous In₂O₃, by its depth at interface 1, amorphous In₂O₃ under amorphous HfO₂"], "model": "The clean cell has 250 atoms and is 11.0 × 11.0 Å in the plane. It repeats 14 Å of amorphous In₂O₃ and 12 Å of amorphous HfO₂, with no vacuum. The periodic stack has 14 Å of amorphous In₂O₃ and 12 Å of amorphous HfO₂, with two abrupt interfaces and no hydrogen. Both glasses were melted and quenched together, with walls to keep their cations from mixing, on the learned potential NEP89, and then annealed on the learned potential PET-MAD, while a restraint kept the layers from polarising along the normal. This one was chosen from 8 that r²SCAN relaxed, by their energies, gaps, built-in fields and odd coordinations. r²SCAN aged it by keeping whichever of 420 local disturbances lowered it without ordering the glass further, and relaxed its atoms and its period at a fixed area. It is one model of many possible local structures.", "method": "Plane-wave PAW DFT in our DFT code, with waves that fade out about a cutoff of 510 eV and end at 561, the one k-point (¼, ¼, ¼) and 0.01 eV of Gaussian smearing. A model of springs sketched routes for this step, with its possible partners and the sides from which they meet. A learned potential followed those, and proposed 3 routes. The meta-GGA r²SCAN took a single point at each one's top, and relaxed the ends of the lowest 1, with all atoms free in a fixed lattice. It ran a climbing-image nudged elastic band of five inner images on 1 of them. The screened hybrid HSE06 then relaxed that route's ends and band again. The values in the double range-separated hybrid HISS are single points on HSE06's structures. A charge's periodic images are removed by this study's own solution of Komsa and Pasquarello's model for layered dielectrics. A band edge is the bulk's in the same functional, lined up by the potential in its layer. Every functional's start, top and end were solved with a search for lower electronic states. This is one step at one site of one model, and another mechanism can be lower. The energies have no vibrations, tunnelling or temperature.", "known_errors": "Against 10 measured activation energies of H₂'s reaction with dangling bonds and of the H's loss, with zero-point terms, HSE06 was 0.35 eV off on average (16% of their size). That missed our marks, but beat predicting no change between like cases. The others' mean misses were: HISS 0.36 eV (17%), r²SCAN 0.39 eV (18%). At the Si and Ge of a channel, its barriers counted from H₂ in the gas were on average 0.33 eV too low (21%), and its energies to free an H atom 0.48 eV too high (18%). Some of the measured barriers count from H₂ dissolved in the oxide, which could move that first error by 0.1 eV (6%) either way. Those are all in Si, SiGe, SiC or SiO₂, and no other material's, passivant's or step's energy was checked. In 162 cases drawn at random, a wider search from another seed found a top over 0.1 eV lower in r²SCAN for 11, by up to 1.05 eV (65% of its barrier). In 124 cases, VASP's r²SCAN barrier on the same structures differed by 0.01 eV on average (0.9%).", "conventions": "The reaction energy is the end's less the start's. Each is this route's own local minimum, with the reactants or the products side by side, and their lowest form can lie well under it. Atoms keep their numbers in the clean stack, but for added ones and the site's own H, which follow those, and z runs across the layers. Each near atom is given in one periodic image, so a bond may cross the cell's edge. An IAO charge is an atom's charge in our DFT code's intrinsic atomic orbitals. This thin cell's gap is wider than the bulk's, so it can hold a carrier on atoms that it would leave in a thick layer.", "bonds_in_HSE06": {"broken": ["In34–O64", "O217–H251"], "formed": ["In34–O86", "In34–O217", "O226–H251"]}, "barrier_eV": {"HSE06": 0.14, "HISS": 0.19, "r²SCAN": 0.1}, "reverse_barrier_eV": {"HSE06": 0.57, "HISS": 0.64, "r²SCAN": 0.57}, "reaction_energy_eV": {"HSE06": -0.43, "HISS": -0.45, "r²SCAN": -0.47}, "agreement_of_the_functionals": {"spread_of_the_barrier": "0.09 eV, or 64% of HSE06's barrier", "all_give_the_reaction_energy_one_sign": true}, "paths": {"HSE06": {"distance_along_it_angstrom": [0.0, 0.51, 0.84, 1.21, 1.59, 1.97, 2.35], "uncorrected_energy_eV": [0.0, 0.13, -0.04, -0.23, -0.35, -0.41, -0.43], "lengths_angstrom": {"In34–O64": [2.32, 2.36, 2.41, 2.55, 2.75, 2.93, 3.01], "In34–O86": [3.11, 3.05, 3.0, 2.87, 2.7, 2.52, 2.42], "In34–O217": [2.81, 2.59, 2.48, 2.29, 2.19, 2.16, 2.16], "O217–H251": [1.01, 1.22, 1.59, 1.91, 2.23, 2.42, 2.5], "O226–H251": [1.58, 1.2, 1.01, 0.97, 0.97, 0.97, 0.97]}}, "r²SCAN": {"distance_along_it_angstrom": [0.0, 0.44, 0.82, 1.14, 1.5, 1.89, 2.28], "uncorrected_energy_eV": [0.0, 0.09, -0.11, -0.28, -0.4, -0.46, -0.47], "lengths_angstrom": {"In34–O64": [2.34, 2.36, 2.43, 2.53, 2.68, 2.86, 2.94], "In34–O86": [3.02, 2.97, 2.91, 2.82, 2.67, 2.5, 2.42], "In34–O217": [2.74, 2.55, 2.43, 2.29, 2.21, 2.18, 2.17], "O217–H251": [1.02, 1.22, 1.64, 1.93, 2.25, 2.45, 2.54], "O226–H251": [1.57, 1.22, 1.01, 0.98, 0.97, 0.98, 0.98]}}}, "hydrogen's_vibrations_in_r²SCAN": {"moving_atoms_with_all_others_held": ["H251"], "harmonic_modes_per_cm": {"start": [1081, 1264, 2599], "top": ["850i", 1347, 1528], "end": [692, 982, 3365]}, "zero_point_energy_to_add_eV": {"barrier": {"H": -0.128, "D": -0.091}, "reverse_barrier": {"H": -0.134, "D": -0.095}, "reaction_energy": {"H": 0.006, "D": 0.004}}}, "rates": {"about": "Estimates as (kT/h) exp(−barrier/kT), with any zero-point term above, and with no entropy or tunnelling. They are for atoms that already lie as at that end, so the supply of a reactant isn't in them. A barrier under 0.15 eV has none, nor has a path with no top between its ends, or an end that is held or that lies over a dip. The isotope ratio is from the harmonic partition functions of the modes above. An error of 0.1 eV is a factor of 18 at 125 °C, and of 6 at 400 °C.", "reverse at 125 °C": {"log10_per_second": {"HSE06": 7.4, "HISS": 6.5, "r²SCAN": 7.4}, "spread_in_decades": 0.9, "rate_over_that_with_D_for_every_moving_H": 3.5}, "reverse at 400 °C": {"log10_per_second": {"HSE06": 9.9, "HISS": 9.4, "r²SCAN": 9.9}, "spread_in_decades": 0.5, "rate_over_that_with_D_for_every_moving_H": 2.3}}, "electrons_in_HSE06": {"gap of amorphous In₂O₃, eV": 2.04, "start": {"iao_charges": {"H251": 0.37, "O217": -0.77, "O226": -0.82}}, "top": {"iao_charges": {"H251": 0.36, "O217": -0.81, "O226": -0.78}}, "end": {"iao_charges": {"H251": 0.39, "O217": -0.84, "O226": -0.73}}}, "ends_in_HSE06": {"start": [{"atom": "H251", "bonds_angstrom": {"O217": 1.007}}, {"atom": "O217", "bonds_angstrom": {"H251": 1.007, "In30": 2.098, "In3": 2.136}, "bond_angles_degrees": [96.1, 103.4, 138.3]}, {"atom": "O226", "bonds_angstrom": {"In34": 2.048, "In39": 2.103, "In46": 2.372}, "bond_angles_degrees": [95.4, 101.8, 122.1]}], "end": [{"atom": "H251", "bonds_angstrom": {"O226": 0.974}}, {"atom": "O217", "bonds_angstrom": {"In30": 2.062, "In3": 2.086, "In34": 2.157}, "bond_angles_degrees": [100.7, 124.9, 125.4]}, {"atom": "O226", "bonds_angstrom": {"H251": 0.974, "In39": 2.152, "In34": 2.183}, "bond_angles_degrees": [110.5, 111.9, 130.2]}]}, "near_atoms_in_HSE06_angstrom": {"start": {"H251": [0.0, 0.23, 0.26], "O226": [-0.31, -0.89, -0.82], "O217": [-0.23, 0.97, 0.9], "In34": [-2.07, 0.14, -1.06], "In3": [-0.06, -0.2, 2.68], "In30": [0.7, 2.65, 0.04], "O220": [1.49, -1.32, 1.91], "In46": [-1.26, -2.68, 0.42], "O86": [-0.03, 2.33, -1.92], "O120": [-1.63, -1.51, 2.06], "In39": [0.61, -1.91, -2.4], "O128": [2.74, 2.28, -0.5], "O88": [-3.57, 0.15, 0.37], "O64": [-2.86, -2.04, -1.04], "O97": [-0.43, -3.58, -1.23], "O85": [-2.84, 2.26, -1.05], "O109": [2.61, -0.71, -2.76], "O111": [3.91, -1.01, -0.28], "O194": [-2.74, 0.21, -3.08], "O173": [1.63, 3.34, 1.8], "O58": [0.19, -0.57, -4.07], "O185": [-1.84, 0.35, 3.91]}, "top, those over 0.1 Å from the start": {"H251": [0.0, 0.0, 0.0], "O217": [-0.28, 0.91, 0.77], "In3": [-0.06, -0.15, 2.58]}, "end, those over 0.1 Å from the start": {"H251": [0.54, -0.72, -0.19], "O226": [-0.13, -0.9, -0.87], "O217": [-0.58, 1.22, 0.93], "In34": [-1.68, 0.63, -0.83], "In3": [-0.09, -0.06, 2.51], "In30": [0.65, 2.67, 0.14], "O220": [1.45, -1.2, 1.69], "In46": [-1.33, -2.76, 0.44], "O86": [-0.15, 2.23, -1.82], "In39": [0.68, -2.02, -2.52], "O88": [-3.45, 0.22, 0.3], "O64": [-2.8, -2.15, -1.01], "O85": [-2.91, 2.46, -1.01], "O194": [-2.6, 0.22, -2.89], "O58": [0.22, -0.65, -4.13]}}, "run_times": ["r²SCAN relaxation in our DFT code (250 atoms): 114 s on 16 vCPUs (AMD EPYC).", "r²SCAN single point with a search for lower states in our DFT code, 4 runs (250 to 251 atoms): 163 to 365 s each on 32 vCPUs (AMD EPYC, Intel Xeon).", "sketches of the reaction's routes from a model of springs: 4 s on 2 vCPUs (AMD EPYC).", "searches for saddles and their ends with a learned potential, and not DFT (251 atoms): 19 s on one shared H100.", "r²SCAN single point in our DFT code, 3 runs (251 atoms): 79 to 96 s each on 16 vCPUs (AMD EPYC, Intel Xeon).", "r²SCAN relaxation of a reaction's end in our DFT code, 2 runs (251 atoms): 182 to 267 s each on 16 vCPUs (AMD EPYC).", "r²SCAN elastic band in our DFT code (251 atoms): 798 s on 32 vCPUs (AMD EPYC).", "HSE06 relaxation in our DFT code (250 atoms): 29 s on one H200.", "HSE06 single point with a search for lower states in our DFT code, 4 runs (250 to 251 atoms): 55 to 61 s each on one H200.", "HSE06 relaxation of a reaction's end in our DFT code (251 atoms): 19 s on one H200.", "HSE06 relaxation of a reaction's end in our DFT code (251 atoms): 25 s on one H100.", "HSE06 elastic band in our DFT code (251 atoms): 109 s on one H200.", "HISS single point with a search for lower states in our DFT code, 4 runs (250 to 251 atoms): 75 to 83 s each on one H200.", "r²SCAN displacements of hydrogen in our DFT code, 3 runs (251 atoms): 401 to 637 s each on 16 vCPUs (AMD EPYC)."]}